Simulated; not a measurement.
{"material": "amorphous Al₀.₈Zr₀.₂O₁.₃₇N₀.₁₅ on GaN", "family": "amorphous insulators on GaN and silicon carbide", "design": {"channel": "GaN", "host": "Al", "guest": "Zr", "share": 0.2, "nitrogen": 0.1}, "what": "one cell of amorphous Al₀.₈Zr₀.₂O₁.₃₇N₀.₁₅", "formula": "Al37Zr9N7O63", "method": "Quenched from the melt with the learned potential PET-MAD, which also gave the vibrations, and relaxed with its cell in r²SCAN (our DFT code). The gap with vibrations is from one snapshot, so its difference from the gap at rest is noisy. A gap is at Γ. It passes over one filled level for every 20 anions, and up to as many empty ones that are spread over fewer than ten atoms. Our DFT code is version 0.2.0, and VASP is version 6.6.1, in our patched build r10. PET-MAD gives forces in two ways, as the gradient of its energy and by a quicker direct prediction, which needn't agree with it. This cell was quenched with the gradient, and the glasses in the method's own check against measurements with the direct forces. The optical permittivity is from r²SCAN in VASP.", "check_against_measurements": {"summary": "Barriers for holes were compared with 18 photoemission values from three groups, mostly of simple oxides on GaN. A change of insulator within one group's values was 0.63 eV off, against 1.03 eV for predicting no change, but among the metal oxides alone it was hardly better than predicting no change. Barriers for electrons failed the same check (1.6 eV off, no better than no change), and oxynitrides, the interface's own dipole and the other properties are unchecked.", "properties": {"barrier for holes": {"bar": "missed, with an error in a change of 0.63 eV, where 0.5 was allowed and predicting no change gives 1.03", "least_change_taken_as_resolved": "0.65 eV"}}, "failed": {"barrier for electrons": "an error in a change of 1.63 eV, against a bar of 0.50 and 1.60 for predicting no change"}}, "known_limit": "Against 12 measured cases on GaN and SiC, ten of this method's conduction edges were within about 0.8 eV, as often high as low. MgO's was about 3 eV too low, and that of an oxide of Al and Ti 1.5 eV too high. So a change in the barrier for electrons between insulators was no better than predicting none.", "caveats": ["By our own rule, a cell is partly crystallised if its cations' strongest Bragg peak is over half a perfect crystal's. Glassy ones have 0.15 to 0.4 of it, and some lie between.", "The hybrid's gaps of these glasses can miss those of real films by about 2 eV either way. Silica's is 9.9 eV against a measured 8.9 (Afanas'ev and Stesmans, 2000), and MgO's barriers on GaN are 2.3 eV for holes and 0.1 for electrons, against a measured 1.2 and 2.8 (Supardan and colleagues, 2019)."], "quench_ps": 14.1, "partly_crystallised": false, "density_g_cm3": 3.627, "optical_permittivity_zz": 3.302, "gap_ev": {"r2scan": 4.479, "hse06": 5.385, "dielectric_dependent_pbe0": 6.588, "dielectric_dependent_pbe0_with_vibrations": 6.421}, "cations": {"Al": {"anions_around": 4.432, "median_bond_angstrom": 1.81}, "Zr": {"anions_around": 6.111, "median_bond_angstrom": 2.13}}, "largest_force_left_ev_angstrom": 0.021, "structure_from_learned_potential": {"lattice_angstrom": [[11.017, 0.0, 0.0], [0.0, 11.017, 0.0], [0.0, 0.0, 11.017]], "sites_fractional": [["O", 0.5099, 0.9168, 0.796], ["Al", 0.9848, 0.3761, 0.5773], ["O", 0.3012, 0.057, 0.289], ["O", 0.015, 0.3858, 0.9932], ["Al", 0.5638, 0.4605, 0.9883], ["O", 0.9667, 0.6175, 0.0729], ["Zr", 0.6378, 0.0294, 0.3596], ["Zr", 0.1344, 0.784, 0.7623], ["Al", 0.7299, 0.7012, 0.403], ["O", 0.9414, 0.5459, 0.5679], ["O", 0.1275, 0.7391, 0.5207], ["Al", 0.0263, 0.0458, 0.5945], ["O", 0.9473, 0.3719, 0.415], ["Al", 0.9621, 0.8408, 0.0181], ["O", 0.9007, 0.1058, 0.6973], ["Zr", 0.4614, 0.3277, 0.3658], ["Al", 0.2006, 0.5886, 0.5485], ["Al", 0.3828, 0.5257, 0.1803], ["N", 0.7619, 0.9542, 0.1878], ["Al", 0.4771, 0.5741, 0.5241], ["O", 0.8146, 0.3214, 0.5881], ["O", 0.7203, 0.9135, 0.7412], ["O", 0.4156, 0.6823, 0.2044], ["O", 0.2229, 0.6236, 0.703], ["O", 0.7002, 0.6816, 0.2324], ["Al", 0.9614, 0.754, 0.533], ["O", 0.4738, 0.2017, 0.8736], ["O", 0.5879, 0.3151, 0.0409], ["Al", 0.3677, 0.9733, 0.751], ["O", 0.8781, 0.5492, 0.8455], ["O", 0.1867, 0.4917, 0.8911], ["Al", 0.9214, 0.5347, 0.4055], ["O", 0.3329, 0.5779, 0.4656], ["O", 0.5326, 0.4651, 0.2446], ["O", 0.6713, 0.113, 0.0102], ["O", 0.7884, 0.7309, 0.5749], ["O", 0.9695, 0.7336, 0.7029], ["Al", 0.6877, 0.5112, 0.2192], ["Al", 0.3506, 0.1513, 0.9586], ["N", 0.539, 0.4028, 0.5252], ["O", 0.3102, 0.2506, 0.4625], ["Al", 0.5917, 0.0248, 0.6987], ["Al", 0.8089, 0.058, 0.0658], ["O", 0.0998, 0.2877, 0.24], ["Al", 0.6035, 0.5623, 0.7513], ["Al", 0.2134, 0.3037, 0.5786], ["Zr", 0.0819, 0.1997, 0.0641], ["O", 0.1409, 0.4384, 0.5357], ["O", 0.9004, 0.1802, 0.113], ["O", 0.791, 0.2955, 0.8573], ["O", 0.5217, 0.9026, 0.2608], ["Al", 0.8519, 0.6174, 0.6898], ["O", 0.3495, 0.8392, 0.4137], ["O", 0.7986, 0.1143, 0.3715], ["Al", 0.4229, 0.7395, 0.0462], ["Al", 0.7976, 0.2231, 0.7091], ["O", 0.152, 0.0415, 0.0793], ["O", 0.8088, 0.7792, 0.0087], ["O", 0.7318, 0.8671, 0.4082], ["O", 0.9233, 0.9249, 0.5287], ["Al", 0.1559, 0.33, 0.8431], ["Al", 0.1614, 0.4377, 0.2571], ["O", 0.0791, 0.2083, 0.5552], ["Al", 0.9826, 0.0546, 0.8282], ["Al", 0.6314, 0.8281, 0.8556], ["N", 0.9107, 0.7134, 0.3707], ["N", 0.1046, 0.8136, 0.9393], ["O", 0.0521, 0.5465, 0.303], ["O", 0.2059, 0.531, 0.1315], ["Zr", 0.8886, 0.2522, 0.2896], ["O", 0.6437, 0.0101, 0.548], ["Zr", 0.4581, 0.2816, 0.7051], ["O", 0.3176, 0.4081, 0.2756], ["Al", 0.0939, 0.5271, 0.0178], ["Al", 0.9919, 0.6795, 0.2249], ["N", 0.5555, 0.1852, 0.2896], ["Zr", 0.8997, 0.9273, 0.3181], ["O", 0.0131, 0.0745, 0.311], ["O", 0.7215, 0.5242, 0.6585], ["O", 0.752, 0.5285, 0.4058], ["Al", 0.5666, 0.1821, 0.1241], ["O", 0.3348, 0.8712, 0.091], ["Al", 0.6923, 0.8106, 0.1307], ["Al", 0.4589, 0.7645, 0.3365], ["O", 0.6808, 0.6747, 0.8377], ["Al", 0.6369, 0.2332, 0.9021], ["N", 0.5299, 0.4354, 0.8262], ["Al", 0.3953, 0.9808, 0.1906], ["O", 0.4379, 0.0918, 0.6647], ["O", 0.9104, 0.9894, 0.9579], ["O", 0.6496, 0.1721, 0.7415], ["O", 0.282, 0.8691, 0.6698], ["Al", 0.8012, 0.6242, 0.9656], ["O", 0.5615, 0.6823, 0.4345], ["O", 0.7827, 0.3804, 0.2304], ["Al", 0.7058, 0.4297, 0.5319], ["O", 0.2926, 0.0174, 0.885], ["O", 0.9967, 0.8353, 0.1781], ["O", 0.1533, 0.9963, 0.4971], ["O", 0.3502, 0.7207, 0.9009], ["Zr", 0.3473, 0.559, 0.8269], ["O", 0.2424, 0.2666, 0.9796], ["O", 0.4318, 0.1017, 0.0882], ["Al", 0.9166, 0.3937, 0.8662], ["O", 0.697, 0.5329, 0.0476], ["O", 0.057, 0.1844, 0.878], ["Al", 0.761, 0.8938, 0.5798], ["O", 0.4745, 0.619, 0.6785], ["O", 0.5743, 0.8036, 0.0161], ["O", 0.4335, 0.5451, 0.0251], ["Al", 0.2163, 0.9216, 0.9973], ["O", 0.0151, 0.3669, 0.7417], ["Zr", 0.1759, 0.1332, 0.3726], ["Al", 0.2391, 0.8618, 0.5144], ["O", 0.0724, 0.9667, 0.7306], ["N", 0.2836, 0.323, 0.7263]]}, "structure_after_r2scan": {"lattice_angstrom": [[11.137, -0.099, 0.048], [-0.099, 10.76, 0.06], [0.048, 0.06, 11.176]], "sites_fractional": [["O", 0.5044, 0.9244, 0.7948], ["Al", 0.9856, 0.373, 0.5794], ["O", 0.295, 0.057, 0.287], ["O", 0.0153, 0.3936, 0.9958], ["Al", 0.553, 0.4577, 0.984], ["O", 0.9997, 0.6383, 0.0817], ["Zr", 0.6382, 0.0274, 0.3561], ["Zr", 0.1313, 0.7856, 0.76], ["Al", 0.7292, 0.6956, 0.4017], ["O", 0.9411, 0.5445, 0.5674], ["O", 0.1268, 0.7394, 0.52], ["Al", 0.0234, 0.0472, 0.5976], ["O", 0.9476, 0.3674, 0.417], ["Al", 0.9709, 0.8149, 0.0251], ["O", 0.9007, 0.103, 0.7058], ["Zr", 0.4611, 0.3236, 0.3673], ["Al", 0.2027, 0.59, 0.5478], ["Al", 0.3841, 0.5217, 0.1816], ["N", 0.7609, 0.9502, 0.1892], ["Al", 0.4765, 0.5715, 0.5211], ["O", 0.8164, 0.3184, 0.5924], ["O", 0.7114, 0.9127, 0.7358], ["O", 0.4183, 0.6814, 0.2064], ["O", 0.2255, 0.6261, 0.6998], ["O", 0.7014, 0.6761, 0.2332], ["Al", 0.9612, 0.7536, 0.5324], ["O", 0.4748, 0.1999, 0.8709], ["O", 0.586, 0.3113, 0.0356], ["Al", 0.3649, 0.9789, 0.7496], ["O", 0.8686, 0.5535, 0.846], ["O", 0.1892, 0.4973, 0.8921], ["Al", 0.9217, 0.5324, 0.4064], ["O", 0.3337, 0.5719, 0.4656], ["O", 0.5333, 0.4598, 0.243], ["O", 0.6737, 0.1069, 0.0118], ["O", 0.7888, 0.7283, 0.5753], ["O", 0.9691, 0.7332, 0.7004], ["Al", 0.6854, 0.5088, 0.2076], ["Al", 0.3515, 0.1544, 0.9591], ["N", 0.5389, 0.3979, 0.5284], ["O", 0.3066, 0.2491, 0.4652], ["Al", 0.5891, 0.0272, 0.6912], ["Al", 0.8131, 0.0517, 0.0639], ["O", 0.0998, 0.2895, 0.2383], ["Al", 0.597, 0.5648, 0.7433], ["Al", 0.2129, 0.3033, 0.5803], ["Zr", 0.0855, 0.2005, 0.0641], ["O", 0.1395, 0.4386, 0.5383], ["O", 0.905, 0.1761, 0.112], ["O", 0.7915, 0.2949, 0.8614], ["O", 0.5148, 0.9063, 0.2629], ["Al", 0.8527, 0.6136, 0.6861], ["O", 0.3471, 0.8347, 0.4164], ["O", 0.7972, 0.1173, 0.3638], ["Al", 0.4264, 0.7374, 0.0475], ["Al", 0.8002, 0.2222, 0.716], ["O", 0.1577, 0.0416, 0.0775], ["O", 0.8129, 0.7644, 0.0145], ["O", 0.7318, 0.8648, 0.4093], ["O", 0.9209, 0.9279, 0.5298], ["Al", 0.1553, 0.3331, 0.842], ["Al", 0.1656, 0.4394, 0.2604], ["O", 0.0751, 0.2104, 0.5617], ["Al", 0.984, 0.0504, 0.8332], ["Al", 0.6191, 0.8354, 0.8533], ["N", 0.9124, 0.7143, 0.372], ["N", 0.1096, 0.8113, 0.9346], ["O", 0.0601, 0.549, 0.3104], ["O", 0.2151, 0.5279, 0.1341], ["Zr", 0.8924, 0.2555, 0.2844], ["O", 0.6433, 0.012, 0.5436], ["Zr", 0.4558, 0.2867, 0.7055], ["O", 0.3188, 0.4027, 0.2785], ["Al", 0.1052, 0.5325, 0.0221], ["Al", 0.0053, 0.6856, 0.2345], ["N", 0.5552, 0.1842, 0.2873], ["Zr", 0.8972, 0.9286, 0.3181], ["O", 0.0114, 0.079, 0.3166], ["O", 0.7197, 0.5194, 0.6641], ["O", 0.7543, 0.5247, 0.4151], ["Al", 0.5677, 0.1776, 0.1235], ["O", 0.3343, 0.868, 0.0905], ["Al", 0.6982, 0.8039, 0.1282], ["Al", 0.4566, 0.7636, 0.3379], ["O", 0.6652, 0.6797, 0.8339], ["Al", 0.6376, 0.2252, 0.902], ["N", 0.5189, 0.4417, 0.8249], ["Al", 0.3899, 0.9808, 0.1915], ["O", 0.4384, 0.0961, 0.659], ["O", 0.913, 0.978, 0.9601], ["O", 0.6504, 0.173, 0.7424], ["O", 0.2805, 0.8738, 0.6681], ["Al", 0.7705, 0.6274, 0.9445], ["O", 0.5612, 0.6809, 0.4307], ["O", 0.7922, 0.3912, 0.2241], ["Al", 0.7065, 0.425, 0.5372], ["O", 0.2931, 0.0199, 0.8838], ["O", 0.999, 0.8444, 0.1828], ["O", 0.1509, 0.9982, 0.4989], ["O", 0.3647, 0.7254, 0.8988], ["Zr", 0.3476, 0.5646, 0.8225], ["O", 0.2441, 0.2707, 0.9774], ["O", 0.4298, 0.1029, 0.0879], ["Al", 0.9174, 0.3978, 0.8717], ["O", 0.6846, 0.5331, 0.0409], ["O", 0.0578, 0.1855, 0.8814], ["Al", 0.7587, 0.8932, 0.5777], ["O", 0.4738, 0.6234, 0.6697], ["O", 0.5787, 0.8059, 0.0166], ["O", 0.4314, 0.5464, 0.0282], ["Al", 0.2192, 0.92, 0.9956], ["O", 0.0126, 0.3723, 0.746], ["Zr", 0.1745, 0.135, 0.3729], ["Al", 0.2389, 0.8652, 0.5153], ["O", 0.074, 0.97, 0.7308], ["N", 0.2821, 0.3244, 0.7259]]}, "run_times": ["r²SCAN and HSE06 on the channel's crystal in our DFT code (4 atoms): 11 s on 16 vCPUs (Intel Xeon).", "melt and quench of the insulator on the channel with PET-MAD, 10 runs (303 atoms): 665 to 1,702 s each on 16 vCPUs (AMD EPYC, Intel Xeon).", "r²SCAN relaxation of the stack in our DFT code, 10 runs (393 atoms): 339 to 525 s each on 16 vCPUs (AMD EPYC, Intel Xeon).", "melt, quench and vibrations of the glass with PET-MAD, on its energy's gradient, 6 runs (116 atoms): 3,473 to 4,675 s each on 4 vCPUs (AMD EPYC).", "r²SCAN relaxation of the glass in our DFT code, 6 runs (116 atoms): 71 to 213 s each on 16 vCPUs (AMD EPYC).", "levels of the glass in our DFT code, once with HSE06 and twice with dielectric-dependent PBE0, 6 runs (116 atoms): 131 to 172 s each on 16 vCPUs (AMD EPYC)."]}